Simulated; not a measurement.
{"formula": "Cu2TiSe3", "space_group": "P2_1/m", "property": "band gap under pressure", "method": {"name": "r²SCAN+rVV10, from cells of slightly less and more volume with the shape and atoms relaxed, at 0 K", "program": "dft", "known_error": "In our tests of r²SCAN on nine mostly stiff crystals without moments, the gap's dE/d ln V was on average 1.0 eV from the measured one and its dE/dP 7 meV per GPa, though a soft crystal's error per GPa can be many times that."}, "notes": ["Its molecules, chains or layers are only weakly bound to one another, so the modulus, and any slope per GPa, is rough.", "The remaining notes are on the crystal's structure and ground state.", "r²SCAN+rVV10 puts Cu's and Ag's filled d levels too high, so such a compound's gap is typically 0.6 to 1.1 eV too narrow, and can close."], "caution": "Some of these results are doubtful; see the notes after them.", "structure": {"cell": {"a": 6.97, "b": 3.629, "c": 9.771, "beta": 101.32}, "sites": [["Cu", "2e", 0.059, 0.25, 0.4263], ["Cu", "2e", 0.5939, 0.25, 0.0813], ["Ti", "2e", 0.2386, 0.25, 0.7089], ["Se", "2e", 0.5727, 0.25, 0.827], ["Se", "2e", 0.7169, 0.25, 0.4812], ["Se", "2e", 0.9388, 0.25, 0.1765]], "relaxed_in": "r²SCAN+rVV10", "starting_structure": "a calculated one from the Alexandria database"}, "values": {"gap_slope_with_pressure_meV_per_GPa": -26.0, "gap_slope_with_log_volume_eV": 0.7, "least_direct_gap_slope_with_log_volume_eV": 0.51, "hydrostatic_bulk_modulus_GPa": 27.0}, "ground_state": {"method": "r²SCAN+rVV10", "program": "dft", "energy_above_hull_meV_per_atom": 32, "band_gap_eV": 0.26, "magnetic_order": "none"}, "notes_on_the_results": {"notes": ["With 1% less and more volume (steps of 0.01 in ln V), and the shape and atoms relaxed, the pressure changes by +0.29 and −0.25 GPa, which is a bulk modulus of 27.0 GPa. Each 1% of volume changes a by 0.57%, b by 0.10% and c by 0.45%, and the angles too.", "The r²SCAN+rVV10 gap changes by −6 meV when squeezed and by +8 meV when stretched, so dE/d ln V is 0.70 eV and dE/dP is −26.0 meV per GPa.", "The least direct gap changes by −4 meV when squeezed and by +6 meV when stretched, so its dE/d ln V is 0.51 eV and its dE/dP is −18.7 meV per GPa.", "A slope of under 1 eV in the volume is within the method's error, so even its sign is unsure.", "The remaining notes are on the crystal's structure and ground state.", "The crystal lies 32 meV per atom above another structure of this formula, one built by analogy with a form of Cu₂TiTe₃, in space group C2/m."]}, "run_times": {"this_property": ["r²SCAN+rVV10 relaxation in a fixed cell, 7 runs (12 atoms, 150 k-points): from 18 s (1 step) to 50 s (5 steps) on 16 vCPUs (Intel Xeon), summing to 3.8 min.", "r²SCAN+rVV10 single point with band energies, 3 runs (12 atoms, 100 k-points, bands at 159 k-points): 10 to 22 s each on 16 vCPUs, summing to 54 s.", "Together these used 75 vCPU-minutes."]}}